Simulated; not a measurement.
{"film": "amorphous In–Ga–Zn oxide (In:Ga:Zn = 3:2:1)", "defect": "an oxygen vacancy", "method": "Plane-wave PAW DFT in VASP 6.6.1, with the potentials In_d, Ga_d_GW, Zn, O and H, at 450 eV, in a periodic amorphous cell of about 72 metal atoms, made self-consistent at the one k-point (¼, ¼, ¼). Each run begins with a rough one in PBEsol, which in a charged cell gives a BRMIX warning, as it starts from neutral atoms. Every run is a single point at a structure that r²SCAN relaxed in our DFT code, in a cell that a learned potential had quenched. A defect's structure is a minimum from a search about one site. It needn't be the lowest there, nor its charge the stable one. The cell has one defect for about 100 O, and a uniform background cancels any charge. Its O are matched to the perfect film's by the least movement, which also names any vacant site, and a distance from the defect is from the nearest of that site and its H. r²SCAN and LAK are meta-GGAs, and HSE06 is a screened hybrid. A shift is a core electron's binding energy, as XPS sees it, less its element's mean in the perfect cell. An initial-state shift has no hole, and is that of the depth of r²SCAN's 1s level, for the metals too. A shift with the hole comes from the cost in total energy of taking an electron from one atom's O 1s, In 3d, Ga 2p or Zn 2p shell and out of the cell, while the valence electrons relax, without spin, and the atoms and the other core electrons are held. That cost less the 1s level's depth is set against its mean over eight O, or two atoms of that metal, drawn at random from the perfect cell, and the difference is added to the initial-state shift. A defect's cell is aligned with the perfect one on the levels of the half of the atoms that lie furthest from the defect. The atoms described are any hydroxyl's O, the nearest metal to any H on metal and, where electrons are trapped, the nearby metal or pair of metals whose spheres gain most s electrons in r²SCAN. Beside an H, those must also match the metals that hold the electrons in our DFT code. If that leaves no O or no metal, the most changed one is added, which is that within 4 Å whose 1s level the defect moves most, up or down. In, Ga and Zn count as bonded to O within 2.65, 2.35 and 2.5 Å, and to H within 2.45, 2.2 and 2.25, and H to O within 1.3.", "film's_making": "The film is modelled by 8 cubic, periodic and stoichiometric cells of 174 atoms, with no surface and no hydrogen of their own. A learned potential cooled each from a melt, at 10 K/ps from 1,900 to 700 K, at no pressure. r²SCAN relaxed the cells to zero pressure, though a cube keeps a shear stress of about 1 GPa, and aged them: it put a vacancy (neutral, and +2) or a proton at each O, or a hydride beside each metal atom, relaxed, undid that and relaxed again, and kept any form that was over 0.04 eV lower with no O–O or metal–metal bond. A wider search can still find lower ones. A sputtered or ALD film isn't made so, and its structure may differ.", "known_errors": "An initial-state shift can have the wrong sign beside a defect: in our first 450 or so defects, r²SCAN's hole added 0.4 to 1.0 eV at a hydroxyl, and took 0.3 to 1.0 eV from a metal with trapped electrons, 0.2 ± 0.1 from a hydride's metal and 0.1 ± 0.2 from an O beside a vacancy. Beside a charged defect that was alone, with no free carriers, the shifts would be roughly 0.2 eV higher for each positive charge and lower for each negative one, which can be 100% of them, and that isn't added. The few drawn atoms leave the zero of the shifts with a hole unsure by about 0.04 eV, or 8% of a shift of 0.5 eV. In five defects' cells, a cutoff of 600 eV or four k-points moved r²SCAN's shifts by at most 0.01 eV, or 2% of their mean size. Between gases, such shifts were within about 5% of those of PySCF with all electrons, though each metal had only two or three gases. No larger cell was tried, and no second code has repeated a film.", "lab_check": "Against hydroxyls' measured O 1s shifts in eight crystalline hydroxides and oxyhydroxides, r²SCAN's were 14% (0.16 eV) off on average, mostly too small, which passes our bar of 25%. LAK's and HSE06's were 12% off. In amorphous InGaZnO₄, ZnGa₂O₄ and ZnAl₂O₄, seven separations of O 1s from a metal's line, less the same in that metal's own oxide, were 92% (0.23 eV) off in r²SCAN, which misses that bar, though the sources themselves scatter by 0.1 to 0.3 eV. The shifts of metal–metal bonds in GaSe and InSe had the right sign and were 33% too small, but are too few for a test. No shift at a vacancy or a hydride was checked.", "series": "XPS shifts: oxygen vacancies in amorphous In–Ga–Zn oxide (In:Ga:Zn = 3:2:1)", "cell": {"name": "cell 5, site 117", "atoms_with_no_defect": "In36 Ga24 Zn12 O102", "side_Å": 12.98, "film's_density_g/cm³": 6.15}, "charge": "0", "metals_about_the_vacant_site_in_the_perfect_film": "In2GaZn", "atoms_within_4_Å_of_the_defect_or_described_below,_by_their_numbers_in_this_cell,_xyz_in_Å": "the vacant site: 0.00 0.00 0.00; In 35: 1.40 0.84 -0.47; Ga 47: -0.66 -1.58 -0.45; Zn 70: -1.55 1.21 -1.08; O 101: -0.15 2.31 -0.04; In 0: -0.72 -0.56 2.26; O 113: 0.47 -2.19 1.08; O 85: -2.08 -1.33 0.85; O 83: -1.73 -0.56 -1.91; O 147: 2.99 -0.29 0.40; O 76: 1.11 -0.14 2.97; O 105: 0.88 0.33 -3.08; In 5: 2.30 -1.49 1.93; O 171: -3.02 1.61 0.11; O 102: -2.26 0.88 2.58; O 91: -1.06 -3.22 -1.19; Ga 43: -0.76 -0.45 -3.54; In 34: -1.94 2.75 1.51; O 145: 2.75 2.19 -1.40; O 133: -1.32 2.39 -2.64; O 172: 1.50 -2.61 -2.31; Ga 45: -3.54 0.03 1.39; O 162: 2.16 2.41 2.21; Ga 37: 2.10 -1.11 -3.20", "about_this_form": ["In r²SCAN this form's highest filled level lies 0.3 to 0.7 eV under the conduction edge. "], "atoms": [{"line": "O 1s of atom 162", "is": "the most changed O within 4 Å", "neighbours_(and_how_many_O_each_metal_has)": "Ga at 1.79 Å (4 O), Zn at 1.99 Å (5 O), In at 2.17 Å (6 O)", "from_the_defect_Å": 3.92, "in_the_perfect_film": "Ga at 1.83 Å (4 O), Zn at 2.13 Å (6 O), In at 2.23 Å (5 O), In at 2.29 Å (6 O)", "moved_from_there_Å": 0.12, "initial-state_shift_in_r²SCAN_eV": -0.39, "of_which_the_change_from_the_perfect_film_eV": -0.61, "shift_with_the_hole_eV": {"r²SCAN": -0.34, "LAK": -0.34, "HSE06": -0.36}}, {"line": "In 3d of atom 35", "is": "a metal with a share of the trapped electrons", "neighbours": "O at 2.13, 2.13 and 2.18 Å; nearest metal Zn at 3.04 Å", "from_the_defect_Å": 1.7, "in_the_perfect_film": "O at 2.08, 2.11, 2.13, 2.17 and 2.23 Å; nearest metal Zn at 3.10 Å", "moved_from_there_Å": 0.88, "s_electrons_gained_in_r²SCAN": 0.14, "initial-state_shift_in_r²SCAN_eV": 0.44, "of_which_the_change_from_the_perfect_film_eV": 0.45, "shift_with_the_hole_eV": {"r²SCAN": -0.31, "LAK": -0.3, "HSE06": -0.37}}, {"line": "Ga 2p of atom 47", "is": "a metal with a share of the trapped electrons", "neighbours": "O at 1.85, 1.94, 2.00 and 2.08 Å; nearest metal In at 2.89 Å", "from_the_defect_Å": 1.77, "in_the_perfect_film": "O at 1.83, 1.90, 1.94, 2.02 and 2.08 Å; nearest metal In at 2.80 Å", "moved_from_there_Å": 0.16, "s_electrons_gained_in_r²SCAN": 0.06, "initial-state_shift_in_r²SCAN_eV": 0.39, "of_which_the_change_from_the_perfect_film_eV": 0.28, "shift_with_the_hole_eV": {"r²SCAN": -0.34, "LAK": -0.38, "HSE06": -0.37}}], "other_atoms_within_4_Å": {"columns": "the atom (and its neighbours), its distance from the defect in Å, its initial-state shift in r²SCAN, and the change in that from the perfect film, in eV", "rows": ["Zn 70 (4 O, was 5 O) 2.24 0.42 0.60", "O 101 (In3Zn2) 2.32 -0.02 0.41", "In 0 (5 O, was 6 O) 2.43 -0.05 0.34", "O 113 (In3Ga) 2.49 0.28 0.36", "O 85 (In2Ga2) 2.61 0.12 0.27", "O 83 (InGa2Zn) 2.64 0.83 0.41", "O 147 (In3) 3.03 -0.14 -0.02", "O 76 (In3) 3.18 0.04 0.07", "O 105 (Ga2Zn) 3.22 0.67 0.38", "In 5 (4 O) 3.36 0.26 0.02", "O 171 (In2GaZn) 3.42 -0.15 0.09", "O 102 (In2GaZn) 3.54 -0.03 0.05", "O 91 (Ga2Zn) 3.59 -0.03 0.00", "Ga 43 (4 O) 3.65 0.27 0.21", "In 34 (6 O) 3.69 -0.39 -0.07", "O 145 (In2Ga) 3.78 -0.08 -0.04", "O 133 (In2Zn2) 3.80 0.07 0.02", "O 172 (InGa2) 3.80 -0.15 0.03", "Ga 45 (6 O) 3.80 -0.14 -0.02", "Ga 37 (4 O) 3.99 0.10 0.14"]}, "initial-state_shifts_in_r²SCAN_of_the_cell's_101_O": {"mean_change_from_the_perfect_film_of_the_14_within_4_Å_eV": 0.1, "greatest_eV": {"here": 0.83, "at_the_same_sites_in_the_perfect_film": 0.63}, "number_over_+0.8_eV": {"here": 1, "at_the_same_sites_in_the_perfect_film": 0}}, "mean_seconds_for_one_hole_on_16_vCPUs,_with_the_last_two_starting_from_r²SCAN's_orbitals": {"the start in PBEsol": 288, "r²SCAN": 533, "LAK": 633, "HSE06": 3209}, "run_times": ["r²SCAN ground state, with core levels and field gradients, in VASP, 2 runs (173 to 174 atoms): 596 to 725 s each on 16 vCPUs (Intel Xeon).", "single points with a core hole in r²SCAN, then LAK, then HSE06, in VASP, 3 runs (173 atoms): 4,315 to 5,211 s each on 16 vCPUs (AMD EPYC).", "LAK ground state, with core levels and field gradients, in VASP (173 atoms): 824 s on 16 vCPUs (AMD EPYC).", "HSE06 ground state, with core levels and field gradients, in VASP (173 atoms): 4,333 s on 16 vCPUs (AMD EPYC)."]}